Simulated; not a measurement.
{"formula": "La4PtAg3", "space_group": "P4/mmm", "property": "optical response and colour of a metal", "method": {"name": "r²SCAN", "program": "dft", "known_error": "In our tests on 21 metals, its reflectance near 633 nm missed the measured one by 4 percentage points in the median, but by 19 to 28 in copper, TiN and AuAl₂, and in an earlier test by 38 in VN."}, "notes": ["The spectrum is that of independent particles, without local fields or spin–orbit coupling. The free electrons' damping isn't calculated, but taken as 0.1 eV. The transitions between bands are smeared by 0.1 eV, and their lifetimes, which would smooth peaks and dips, are left out.", "A reflectance is a flat surface's at normal incidence, and the colour is that of its mirror reflection in daylight. They and ε are means over polarisations. The film is free-standing and has that mean ε, and the sunlight is AM1.5G. The sphere is far smaller than the wavelength, and a value for a range is a mean over photon energy. The dip is the lowest clear local minimum from 390 to 750 nm, and its place is only rough.", "r²SCAN puts the filled d bands of Ag too high, so any transitions from them begin too low, in a true metal by some tenths of an eV. r²SCAN misplaces the f levels of La, so the transitions from or to them are unreliable.", "The lowest plasmon is taken as the first energy at which ε₁ rises through zero with an ε₂ under 2, or under 5 if that zero is sharp. The strongest peak of energy loss can lie far higher. Over 8 eV ε₁ often grazes zero, so the plasmon can be many eV wide, and another zero could have counted. Its energy hasn't been tested against measurement."], "values": {"unscreened_plasma_energy_of_free_electrons_eV": 4.45, "least_unscreened_plasma_energy_over_polarisations_eV": 4.1, "polarisation_of_plasmon_and_onset": "across c", "lowest_plasmon_eV": 10.64, "interband_onset_eV": null, "reflectance_percent": {"450 nm": 45, "550 nm": 54, "633 nm": 46, "650 nm": 47}, "permittivity_at_633_nm": {"ε1": -0.4, "ε2": 12}, "dip_in_reflectance": {"wavelength_nm": 610, "reflectance_percent": 45}, "interband_ε2": {"0.5 eV": 63, "0.75 eV": 29, "1 eV": 18, "1.25 eV": 14, "1.5 eV": 14, "2 eV": 12, "3 eV": 7.3, "5 eV": 7.0}, "plasmonic_quality_−ε1/ε2_at_633_nm": 0.03, "colour_CIELAB": {"L*": 76, "a*": -9, "b*": 6, "C*": 11}, "sunlight_absorbed_by_an_opaque_piece_percent": 42, "daylight_through_a_10_nm_film_percent": 33, "width_of_hyperbolic_range_eV": 0.0, "absorption_of_a_small_sphere_in_water_um2_per_um3": {"400 to 700 nm": 25, "700 to 1350 nm": 8.5}, "mean_interband_ε2_from_800_to_2500_nm": 23}, "structure": {"cell": {"a": 3.752, "c": 15.271}, "sites": [["La", "2g", 0, 0, 0.1123], ["La", "2g", 0, 0, 0.3717], ["Pt", "1c", 0.5, 0.5, 0], ["Ag", "1d", 0.5, 0.5, 0.5], ["Ag", "2h", 0.5, 0.5, 0.2473]], "relaxed_in": "r²SCAN", "starting_structure": "a calculated one from the Alexandria database"}, "ground_state": {"method": "r²SCAN", "program": "dft", "energy_above_hull_meV_per_atom": 44, "magnetic_order": "none"}, "notes_on_the_results": {"notes": ["The free electrons' plasma energy is 4.45 eV (4.6 across c and 4.1 along c). The plasmon is given for light polarised across c, where the crystal conducts best. That polarisation's ε₁ first rises through zero at 1.99 eV, but with an ε₂ of 12 that is too damped to count as a plasmon. The lowest zero that is sharp, or has little loss, is the plasmon at 10.64 eV.", "Up to 8 eV, the mean ε₂ of the transitions between bands has local peaks of 16 at 2.2 eV and 9.2 at 5.4 eV. For light polarised across c, the ε₂ of the transitions between bands is already over 1 at 0.3 eV, the lowest energy that is looked at, so no onset is given. A clear window, in which it stays under 1 just above the plasmon, is looked for only where the plasmon lies under 5 eV.", "Between 0.5 and 5 eV, a small sphere of it in water absorbs with its most prominent peak at 1.88 eV, where its cross-section for each volume is 17 μm² per μm³ and ε is −1.6 + 11i. By 5 eV that cross-section has risen further, to 58. The sphere's plasmon needs ε₁ near −3.5 and a small ε₂.", "From 5.32 eV to 5.43 eV, ε₁ is negative for one polarisation and positive for another, and that is the widest of several such stretches. But to count as hyperbolic it has to be larger in size than ε₂ in both, and no such range is 0.05 eV wide. Within that stretch it comes nearest at 5.36 eV, where ε is −0.87 + 9.7i across c and 0.83 + 8.2i along c."]}, "run_times": {"this_property": ["r²SCAN single point with independent-particle optics (8 atoms, 256 k-points, 128-point k-mesh for the optics, 176 bands, k·p interpolation between the k-points): 98 s on 4 vCPUs (AMD EPYC)."]}}